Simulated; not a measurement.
{"formula": "CsTmZnSe3", "space_group": "Cmcm", "property": "lattice thermal conductivity", "of": {"temperature_K": 600}, "method": {"name": "the phonons' Boltzmann equation with three-phonon, four-phonon and isotope scattering, and wave-like tunnelling between branches, on forces from r²SCAN+rVV10", "program": "Our DFT code, phono3py 4.13 and FourPhonon 1.3, with our own scripts for the force constants", "known_error": "In our test of r²SCAN near 300 K on 7 crystals with such strongly damped phonons, it was typically a factor of 1.4 from the measured value, and mostly too low."}, "notes": ["The conductivity is a mean over directions, for the perfect lattice as it is at 0 K, whether or not that survives to this temperature.", "The force constants were fitted to the forces in 118 randomly displaced supercells, with Born charges found by perturbation theory in our DFT code with r²SCAN.", "The strongest bonds set the cubic forces' share, which says little of a loosely held atom.", "The carriers' medians are weighted by the heat that each mode carries, and that of the free path needn't be the product of the other two. These medians follow whichever modes still carry the heat, so more scattering can raise them.", "The carriers' speed along a direction is only its part that way, and the figures that name no direction are of the mean.", "Branches are counted from the lowest at each wavevector.", "The phonons' mesh has 750 wavevectors, and a listed mode's share of the heat is that of all its equivalent wavevectors together. The modes nearest Γ also stand for the longer waves that the mesh misses, so their shares, and those of the lowest frequencies, depend on the mesh. The four-phonon rates are sampled at random, so the lifetime and share of a mode that is scattered mostly that way can be far off.", "Tunnelling between branches is in the conductivity, and is left out of the shares of the heat and of the medians.", "The 4f levels of Tm, which scatter phonons and hold heat in a real crystal, are left out.", "An element's sites are numbered in the order in which the structure lists them.", "Wavevectors q are in the reciprocal axes of the conventional cell. After ≡ comes the shortest equivalent one.", "Our tests of these vibrations against measurement had no crystal with a partly filled 4f shell in the core.", "The remaining notes are on the crystal's structure and ground state.", "Tm is calculated as trivalent, with its 4f electrons held in the core, so their moment and levels are left out. Its PAW file is pslibrary's, regenerated with an added f projector that was set by agreement with VASP.", "Tm's empty 4f level may really lie below the conduction band, and narrow the gap.", "The gap in r²SCAN+rVV10 is usually too narrow, unless a real 4f level lies inside it."], "caution": "Some of these results are doubtful; see the notes after them.", "structure": {"cell": {"a": 4.08, "b": 15.806, "c": 10.761}, "sites": [["Cs", "4c", 0, 0.2583, 0.25], ["Tm", "4a", 0, 0, 0], ["Zn", "4c", 0, 0.5407, 0.25], ["Se", "4c", 0, 0.946, 0.25], ["Se", "8f", 0, 0.3822, 0.5556]], "relaxed_in": "r²SCAN+rVV10", "starting_structure": "a measured one from the Crystallography Open Database"}, "values": {"conductivity_W_per_m_K": 0.81, "conductivity_by_axis_W_per_m_K": {"a": 1.3, "b": 0.36, "c": 0.78}, "isotopically_pure_conductivity_W_per_m_K": 0.81, "conductivity_in_100_nm_grains_W_per_m_K": 0.7, "conductivity_by_axis_within_one_100_nm_grain_W_per_m_K": {"a": 1.1, "b": 0.31, "c": 0.7}, "frequency_below_which_heat_is_carried_in_100_nm_grains_cm-1": {"50%": 44, "90%": 133}, "percent_of_heat_by_the_lowest_three_branches_in_100_nm_grains": 49, "lattice_thermal_diffusivity_mm2_per_s": 0.57, "isochoric_heat_capacity_MJ_per_m3_K": 1.42, "heat_carriers": {"median_free_path_nm": 7.1, "median_speed_km_per_s": 1.5, "median_lifetime_ps": 4.8, "percent_of_heat_capacity_that_carries_half_the_heat": 2.2}, "heat_carriers_along_the_best_direction": {"median_speed_km_per_s": 1.2, "median_lifetime_ps": 4.4, "percent_of_heat_capacity_that_carries_half_the_heat": 1.9}, "heat_carriers_along_the_worst_direction": {"median_speed_km_per_s": 1.1, "median_lifetime_ps": 8.0, "percent_of_heat_capacity_that_carries_half_the_heat": 0.31}, "frequency_below_which_heat_is_carried_cm-1": {"50%": 39, "90%": 104}, "percent_of_heat_by_frequency_cm-1": {"0 to 20": 20, "20 to 40": 33, "40 to 60": 21, "60 to 80": 10, "80 to 100": 5, "100 to 120": 2, "120 to 140": 2, "140 to 160": 2, "over 160": 4}, "percent_of_heat_by_branch": {"1": 13, "2": 19, "3": 23, "4": 8, "5": 5, "6": 2, "7 to 36": 29}, "modes_that_carry_the_most_heat": [{"branch": 3, "at": "q = (1/15, 0, 0)", "equivalent_wavevectors": 2, "frequency_cm-1": 19, "speed_km_per_s": 3.5, "lifetime_ps": 34, "percent_of_heat": 3.7}, {"branch": 3, "at": "q = (1/15, 1/5, 0)", "equivalent_wavevectors": 4, "frequency_cm-1": 22, "speed_km_per_s": 3.3, "lifetime_ps": 12, "percent_of_heat": 1.8}, {"branch": 2, "at": "q = (0, 0, 1/5)", "equivalent_wavevectors": 2, "frequency_cm-1": 13, "speed_km_per_s": 2.0, "lifetime_ps": 39, "percent_of_heat": 1.7}, {"branch": 2, "at": "q = (1/15, 0, 0)", "equivalent_wavevectors": 2, "frequency_cm-1": 11, "speed_km_per_s": 2.1, "lifetime_ps": 43, "percent_of_heat": 1.6}, {"branch": 3, "at": "q = (0, 1/5, 0)", "equivalent_wavevectors": 2, "frequency_cm-1": 11, "speed_km_per_s": 2.6, "lifetime_ps": 40, "percent_of_heat": 1.6}, {"branch": 3, "at": "q = (1/15, 1/5, 1/5)", "equivalent_wavevectors": 8, "frequency_cm-1": 30, "speed_km_per_s": 2.8, "lifetime_ps": 6.7, "percent_of_heat": 1.5}, {"branch": 3, "at": "q = (0, 0, 1/5)", "equivalent_wavevectors": 2, "frequency_cm-1": 23, "speed_km_per_s": 3.2, "lifetime_ps": 13, "percent_of_heat": 1.4}, {"branch": 2, "at": "q = (1/15, 0, 1/5)", "equivalent_wavevectors": 4, "frequency_cm-1": 19, "speed_km_per_s": 2.2, "lifetime_ps": 18, "percent_of_heat": 1.4}], "heat_capacity_weighted_anharmonic_linewidth_percent_of_frequency": 4.2, "cubic_forces_at_classical_thermal_displacements_percent_of_harmonic": 29, "four_phonon_percent_of_heat_carrying_phonons_scattering": 22, "tunnelling_percent_of_conductivity": 13}, "ground_state": {"method": "r²SCAN+rVV10", "program": "our DFT code", "energy_above_hull_meV_per_atom": 0, "magnetic_order_without_4f_moments": "none"}, "notes_on_the_results": {"notes": ["The conductivity would be 29% higher without four-phonon scattering, and 1% lower in the relaxation-time approximation.", "Our own correction for the longest sound waves, which phono3py's mesh samples poorly, gives 9% of the conductivity.", "The grains' walls are taken to scatter every phonon. The conductivity in grains includes 0.11 W/(m K) of tunnelling, which was calculated again with the walls' scattering added to the modes' widths. The values by axis within one grain include tunnelling.", "Tunnelling isn't calculated again for the mean values without four-phonon scattering and with one isotope of each element, but is held at 0.11 W/(m K).", "By the fitted force constants, the lowest optical mode at Γ is 38 cm⁻¹, with 41% of its kinetic energy on Cs, 33% on Tm and 25% on Se (17% on Se2); and the lowest mode of the waves that double the cell, at the zone-boundary point q = (1, 0, 0) ≡ (0, 1, 0), is 21 cm⁻¹, moving the atoms mostly along c, with 45% of its kinetic energy on Se (25% on Se2 and 19% on Se1), 41% on Tm and 13% on Zn. Under 40 cm⁻¹ the fit can be off by tens of cm⁻¹, and can hide a weak instability. A mode can be low because its atoms are heavy, so these shares needn't show which atom is held most loosely.", "At 600 K its phonons are strongly damped. Heat then also shifts their frequencies, which is left out, and can change the value by a third or more.", "A separate calculation of its harmonic spectrum, by frozen waves, found no imaginary mode at its own wavevectors."]}, "run_times": {"this_property": ["Drawing of randomly displaced supercells: 2 s on 4 vCPUs (AMD EPYC).", "Our DFT code, r²SCAN+rVV10 single point, 122 runs: from 11 s (48 atoms, 4 k-points) to 60 s (60 atoms, 18 k-points) on 16 vCPUs (AMD EPYC), summing to 46 min.", "Our DFT code, r²SCAN DFPT permittivity and Born charges with their ground state (12 atoms, 81 k-points, 768-point k-mesh for the field's response in a reduced basis): 7.5 min on 16 vCPUs (AMD EPYC).", "phono3py and FourPhonon, phonon Boltzmann transport with three-phonon scattering and randomly sampled four-phonon processes, after a fit of force constants to given forces (12 atoms, 750 three-phonon q-points): 3.6 min on 16 vCPUs (AMD EPYC).", "Together these used 15 vCPU-hours."]}}